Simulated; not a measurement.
{"formula": "LiTlTeS3", "space_group": "Cmcm", "property": "orbital make-up of the electronic states", "method": {"name": "r²SCAN, with Löwdin's projections of the states", "program": "our DFT code", "known_error": "In our tests on 61 crystals, our DFT code and VASP agreed within 0.05 eV on a centre and 1 point on a share nine times in ten, but another choice of orbitals often changes a share by 10 to 60% of itself, and typically moves a centre by 0.1 eV, or by 0.3 for an early metal's d and 0.7 for a metal's p."}, "notes": ["Our DFT code projects the states on free atoms' orbitals, made orthogonal by Löwdin's method, and our own script averages over energy, so counts and shares are approximate.", "A shell's centre is the mean energy of the middle 80% of its filled states, over all its element's atoms, and its marks are the means around their 10% and 90% points. Its count includes its share of the bonds, so a formally empty shell has one too.", "Energies are from the Fermi level, and states are counted down to −17 eV. A shell may have gaps between its marks, so its centre is a mean and needn't be a level. Weight in a distant band can pull a mark far out, and the centre too.", "Densities of states are of both spins, and are converged to about 5%, except beside narrow peaks and in dips. Those at the Fermi level are averaged over about 0.1 eV, so beside a steep edge they take in its tail.", "The rest of the states lies in shells that aren't named, such as most elements' outer s, or in no orbital, as between the atoms. Most metals' empty p shells aren't projected on, so their neighbours' counts and shares take in part of that weight.", "These states are calculated without spin–orbit coupling, which would split Te 5p and Tl 6p."], "structure": {"cell": {"a": 3.885, "b": 13.606, "c": 10.55}, "sites": [["Li", "4c", 0, 0.4324, 0.25], ["Tl", "4c", 0, 0.7175, 0.25], ["Te", "4a", 0, 0, 0], ["S", "4c", 0, 0.037, 0.25], ["S", "8f", 0, 0.3685, 0.0368]], "relaxed_in": "r²SCAN", "starting_structure": "a calculated one from the Alexandria database"}, "values": {"filled_shells": {"Tl 6s": {"electrons_per_atom": 1.9, "centre_eV": -4.39, "lower_mark_eV": -5.7, "upper_mark_eV": -1.2}, "Tl 6p": {"electrons_per_atom": 0.9, "centre_eV": null, "lower_mark_eV": null, "upper_mark_eV": -1.4}, "Te 5s": {"electrons_per_atom": 1.9, "centre_eV": -11.39, "lower_mark_eV": -14.8, "upper_mark_eV": -2.9}, "Te 5p": {"electrons_per_atom": 3.0, "centre_eV": null, "lower_mark_eV": null, "upper_mark_eV": -2.6}, "S 3p": {"electrons_per_atom": 4.7, "centre_eV": -2.38, "lower_mark_eV": -5.4, "upper_mark_eV": -0.8}}, "states_at_the_fermi_level_per_eV_per_atom": 0.085, "mean_states_per_eV_per_atom_in_ranges_from_the_fermi_level": {"−1.5 to 0 eV": 0.58, "−0.3 to 0 eV": 0.13, "0 to 0.3 eV": 0.055, "0 to 1.5 eV": 0.084}, "shares_at_the_fermi_level_percent": {"S 3p": 63, "Te 5p": 17, "Te 5s": 12, "Tl 6p": 1, "Tl 6s": 1, "the rest": 5}, "states_at_the_fermi_level_per_eV_per_atom_of_its_element": {"Tl 6s": 0.004, "Tl 6p": 0.006, "Te 5s": 0.061, "Te 5p": 0.089, "S 3p": 0.11}}, "ground_state": {"method": "r²SCAN", "program": "our DFT code", "energy_above_hull_meV_per_atom": 73, "magnetic_order": "none"}, "notes_on_the_results": {"notes": ["Part of Tl 6p lies far down, among the s bands, which pull its lower mark down to −13.1 eV, and can pull its centre too, which comes out at −4.36 eV, so neither is given as a value.", "Part of Te 5p lies far down, among the s bands, which pull its lower mark down to −11.9 eV, and can pull its centre too, which comes out at −5.27 eV, so neither is given as a value.", "Within 1.5 eV of the Fermi level the density of states, per eV and atom and averaged over about 0.1 eV, is highest (1.24) at −1.35 eV. It stays above half of that from −2.43 to −1.12 eV, which reaches beyond those 1.5 eV. Within 1.5 eV of the Fermi level it is lowest (0.052) at +0.20 eV."]}, "run_times": {"this_property": ["Our DFT code, r²SCAN single point with density of states (12 atoms, 400 k-points, 2,268-point k-mesh for the density of states): 82 s on 16 vCPUs (Intel Xeon)."]}}